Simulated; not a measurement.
{"formula": "Ba2SnO4", "space_group": "I4/mmm", "property": "barrier to an ion's migration", "of": {"ion": "Ba", "charge": 2, "mechanism": "vacancy", "path": "the easiest"}, "method": {"name": "HSE06 in a supercell, on paths from nudged elastic bands in the learned potential PET-MAD", "program": "The DFT code, with UPET 0.3.1 and ASE 3.30 for the paths", "known_error": "In our tests on 21 barriers of charged defects in insulators, nearly all of them vacancies, HSE06 missed the measured one by 0.16 eV on average and was too low in 17, where r²SCAN missed by 0.13 eV."}, "notes": ["The barrier is the least energy, above the lowest form of one isolated vacancy, at which the hops that were found join into an endless path. The energy to make the vacancy, its binding to other defects, and zero-point motion are left out.", "The supercell has 63 atoms and repeats every 11.1 Å, with the crystal's lattice held. The vacancy is made by removing Ba²⁺, against a uniform background charge, so no polaron goes with it. The lattice is r²SCAN's, and HSE06's own could give another barrier. The potential has no notion of charge, so its own energies may be those of another charge.", "The potential's own values and the size corrections come from structures that the learned potential PET-MAD relaxed and DFT didn't. The potential was trained on r²SCAN, and has no notion of charge.", "Each energy has its own size correction, for the strain between the defect and its periodic copies, which the potential finds in a cell of 252 atoms. By a sum over point charges, the charge's interaction with its copies makes the barrier too high by about 1.0 eV divided by the static permittivity, which wasn't calculated.", "HSE06 samples the supercell's whole zone with one special k-point.", "Fixed settings of the search for hops, unless a run says otherwise: BFGS relaxes the defect's forms to 0.015 eV/Å or for 150 steps, whichever comes first. A band starts with 5 to 9 images between its ends, and has springs of 1 eV/Å² and the improved tangent. FIRE moves it to 0.3 eV/Å or for 25 steps, and then, with its top image climbing and looser limits for the others, to 0.04 eV/Å or for 80 steps. A band that passes a resting place is split there. A top image that hasn't settled is then moved on its own, by BFGS. A hop is given up if its ends relax to other places, if over 0.12 eV/Å is left on its top image, or if an atom jumps over 2.2 Å between images. In a larger cell BFGS relaxes each form and saddle to 0.01 eV/Å or for 110 steps, with a saddle kept from moving along its band. Any band still running 120 minutes into the search is stopped, and so is any relaxation at 180 minutes.", "Fixed settings of DFT's correction of a hop: it takes up to 10 quasi-Newton steps, which start from the potential's force constants and move no atom over 0.2 Å. They end once the next is predicted to change the energy by under 0.02 eV, or 0.06 after the last that is allowed, and that change is added. A saddle whose first forces reach 0.15 eV/Å (rms) is also tested by a step off it, if any step is left. HSE06 takes its own such steps after the semilocal functional's, from that one's geometry and force constants wherever it has settled the cell.", "The values leave out spin–orbit coupling.", "The remaining notes are on the crystal's structure and ground state.", "The gap in r²SCAN is typically 20 to 30% too narrow, by our tests."], "caution": "Some of these results are doubtful; see the notes after them.", "values": {"barrier_eV": 1.68, "path_crosses_the_crystal": "in the ab plane", "hops_calculated_in_DFT": [{"between": "two Ba sites", "length_Å": 4.04, "saddle_above_the_lowest_form_eV": 1.68}, {"between": "two Ba sites", "length_Å": 4.16, "direction": "along a", "saddle_above_the_lowest_form_eV": 1.83}], "neighbours_of_the_moving_ion": {"at_the_limiting_saddle": "2 O at 2.40 Å, 4 more O at 2.97 to 3.24 Å and 2 Ba at 3.32 Å", "nearest_other_atom_there": "Sn at 3.73 Å", "nearest_O_there_had_they_not_moved": "2.04 Å", "nearest_O_when_it_is_on_its_lattice_site": "9 at 2.65 to 2.94 Å"}, "size_correction_in_the_barrier_eV": 0.04, "by_the_learned_potential_alone": {"barrier_eV": 1.79, "energies_along_the_limiting_hop_without_size_correction_eV": [0.0, 0.22, 0.77, 1.48, 1.75, 1.48, 0.8, 0.24, 0.03], "limiting_hop_bows_by_Å": 0.6}}, "structure": {"cell": {"a": 4.158, "c": 13.315}, "sites": [["Ba", "4e", 0, 0, 0.3539], ["Sn", "2a", 0, 0, 0], ["O", "4c", 0, 0.5, 0], ["O", "4e", 0, 0, 0.1552]], "relaxed_in": "r²SCAN", "starting_structure": "a measured one from the Crystallography Open Database"}, "ground_state": {"method": "r²SCAN", "program": "dft", "energy_above_hull_meV_per_atom": 0, "magnetic_order": "none"}, "notes_on_the_results": {"notes": ["For comparison, r²SCAN by the DFT code puts the limiting saddle 1.79 eV above the same form of the vacancy, with the same correction for the cell's size, where HSE06 has 1.68. The semilocal functional's forces were already small for the vacancy, which it left as the potential had relaxed it.", "On the vacancy as the potential had relaxed it, HSE06 found forces of 0.08 eV/Å (rms), and took 1 step, which moved atoms by up to 0.03 Å. On the saddle as r²SCAN had relaxed it, HSE06 found forces of 0.07 eV/Å (rms), so small that the gain from relaxing was only estimated.", "In the supercell the potential has 1.75 eV for the saddle that limits its own easiest path, and on the same structures, with no atom moved, a second potential, PET-OMat, has 1.80 eV.", "The search follows a limited number of forms and hops, and can miss a lower path. Of 4 candidate hops, 3 were followed to a saddle."]}, "run_times": {"this_property": ["HSE06 single point, 6 runs: from 5 s (7 atoms, 32 k-points) to 39 s (62 atoms, 1 k-point, charged cell) on 16 vCPUs (AMD EPYC), summing to 2.9 min.", "r²SCAN single point, 5 runs: from 4 s (7 atoms, 32 k-points) to 19 s (62 atoms, 1 k-point, charged cell) on 4 vCPUs (AMD EPYC), summing to 75 s.", "The learned potential PET-MAD, relaxations and nudged elastic bands for a vacancy's hops (62 atoms, at least 3 paths, minima and saddles relaxed again with 251 atoms): 6.8 min on 16 vCPUs (AMD EPYC).", "The learned potential PET-MAD, finite-difference Hessian to precondition DFT's steps, 3 runs (62 atoms): 40 to 54 s each on 4 vCPUs (AMD EPYC), summing to 2.4 min.", "Together these used 2.9 vCPU-hours."]}}